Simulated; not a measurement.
{"formula": "Sc3IrGa2", "space_group": "P4/mmm", "property": "surface energy and work function", "of": {"face": "(1 0 0)", "termination": "half a plane of Sc, with IrGa2 at 1.65 Å beneath it as cut"}, "method": {"name": "r²SCAN on a slab", "program": "dft"}, "notes": ["The cut leaves half of one plane on each side, and a face that ends in a whole plane can have very different values.", "The cut breaks 24.6 Sc–Ga (2.89 Å), 12.3 Sc–Ir (2.80 Å), 12.3 Sc–Sc (3.07 to 3.31 Å) and 6.1 Ga–Ga (3.31 Å) bonds per nm², for the two new faces together.", "The slab is bare and stoichiometric. A learned potential (PET-OMat) chose its cut and starting positions, from which r²SCAN relaxed it.", "The values leave out spin–orbit coupling."], "caution": "Some of these results are doubtful; see the notes after them.", "values": {"surface_energy_J_per_m2": null, "work_function_eV": null}, "structure": {"cell": {"a": 3.308, "c": 9.836}, "sites": [["Sc", "1a", 0, 0, 0], ["Sc", "2g", 0, 0, 0.3438], ["Ir", "1d", 0.5, 0.5, 0.5], ["Ga", "2h", 0.5, 0.5, 0.172]], "relaxed_in": "r²SCAN", "starting_structure": "a calculated one from the Alexandria database", "slab": {"atoms": 60, "thickness_A": 16.5, "surface_cell": {"a": 3.31, "b": 19.67, "gamma": 90.0}}}, "ground_state": {"method": "r²SCAN", "program": "dft", "energy_above_hull_meV_per_atom": 22, "magnetic_order": "none"}, "notes_on_the_results": {"notes": ["More than 3.5 Å below the face, neighbouring atoms move 0.7 Å against each other as the slab relaxes, so it may no longer be a piece of this crystal. So its figures are unreliable, and none is given as a value."], "on_the_method": {"known_error": "None applies, since it gives no value."}}, "run_times": {"this_property": ["The learned potential PET-OMat, first guess at the structure, which DFT may not use (6 atoms): 10 s on 4 vCPUs (AMD EPYC).", "The learned potential PET-OMat, screening and relaxations of candidate slabs, 4 runs (at most 112 atoms): from 19 s (1 face) to 4.4 min (14 faces) on 16 vCPUs (AMD EPYC), summing to 7.0 min.", "r²SCAN relaxation in a fixed cell, 4 runs (cell with vacuum): from 17 s (12 atoms, 121 k-points, 4 steps) to 2.8 min (60 atoms, 22 k-points, 8 steps) on 16 vCPUs (Intel Xeon), summing to 5.4 min.", "r²SCAN single point, 4 runs: from 23 s (6 atoms, 2,023 k-points) to 80 s (12 atoms, 289 k-points, cell with vacuum) on 4 vCPUs (Intel Xeon), summing to 3.5 min.", "r²SCAN single point, 4 runs: from 21 s (12 atoms, 1,020 k-points) to 1.9 min (30 atoms, 102 k-points, cell with vacuum) on 16 vCPUs (Intel Xeon), summing to 4.7 min.", "Together these used 4.8 vCPU-hours.", "These runs were for 4 cuts of its faces together."]}}